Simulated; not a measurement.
{"formula": "Bi2O3", "space_group": "Fdd2", "property": "relaxed structure and formation energy", "method": {"name": "r²SCAN", "program": "dft", "known_error": "On oxides and halides in our tests, it missed measured formation enthalpies by 0.07 eV per atom and volumes by 1% on average. Its competing phases and elements may have used any of our builds. Put on one zero, their energies agreed within 0.13 meV per atom in nine of ten, but about one magnetic run in fifty ended in another state."}, "notes": ["The values with spin–orbit coupling rest on a further run, with no atom moved. All the others leave it out. In our tests on four compounds of Pb, formation energies lay 0.12 eV per atom below measured enthalpies on average without the coupling, and 0.03 below with it.", "The hull is built from a list of measured and predicted phases of these elements, in the same method. Most of those were relaxed by a learned potential and then loosely by DFT, which in a few left the potential's cell as it was.", "Without spin–orbit coupling, which lowers free atoms of Tl, Pb, Bi and Po, the cohesive energy is too high.", "A label such as O1 counts that element's sites, in the structure's order.", "The formation energy is relative to rhombohedral Bi and O₂ molecules.", "With spin–orbit coupling a gap in r²SCAN is usually too narrow, so it needn't be nearer the real one than the gap without."], "caution": "Some of these results are doubtful; see the notes after them.", "values": {"formation_energy_eV_per_atom": -1.133, "energy_above_hull_meV_per_atom": 151, "cohesive_energy_eV_per_atom": 3.75, "band_gap_eV": 2.31, "gap_is_direct": false, "least_direct_gap_eV": 2.83, "density_g_per_cm3": 8.74, "volume_Å3_per_atom": 17.71, "magnetic_order": "none", "formation_energy_with_spin_orbit_eV_per_atom": -0.954, "band_gap_with_spin_orbit_eV": 1.94, "least_direct_gap_with_spin_orbit_eV": 2.2, "dimensions_of_bonding": 3, "is_polar": true, "nearest_neighbours_Å": {"Bi–O": 2.19}, "neighbours": {"Bi": "6 O at 2.19 to 2.80 Å", "O1": "4 Bi (2 at 2.33 and 2 at 2.57 Å)", "O2": "4 Bi (3 at 2.19 to 2.35 and 1 at 2.80 Å)"}, "shortest_distances_of_other_pairs_Å": {"Bi–Bi": 3.42}, "lowest_mixture_of_other_formulas": [{"formula": "Bi25O38", "space_group": "P1", "share_of_atoms": 0.995, "formation_energy_eV_per_atom": -1.247, "structure_is_from": "the Materials Project"}, {"formula": "Bi", "share_of_atoms": 0.005}], "energy_above_that_mixture_meV_per_atom": 108}, "measured": ["Measured on Bi2O3 (α, monoclinic, P21/c): band gap 2.8 eV.", "Measured on Bi2O3 (β, tetragonal, P-421c): band gap 2.58 eV.", "Measured on Bi2O3 (β): band gap 2.75 eV (powder, particles about 150 nm).", "Measured on Bi2O3 (α, monoclinic, P21/c): band gap 2.85 eV.", "Measured on Bi2O3 (P21/c): cohesive energy 1735.6 kJ/mol, or 3.5977 eV per atom (298 K, enthalpy of atomisation at 298.15 K).", "Measured on Bi2O3 (monoclinic, P21/c): cohesive energy 3.573 eV per atom (0 K).", "Measured on Bi2O3 (P21/c): cohesive energy 1735.6 kJ/mol, or 3.5977 eV per atom (298 K, standard enthalpy of atomisation).", "Measured on Bi2O3 (α, P21/c): density 9.39 g/cm³.", "Measured on Bi2O3 (α, P21/c): density 9.2 g/cm³ (directly measured density).", "Measured on Bi2O3 (α (bismite), P21/c): density 9.371 g/cm³ (298 K, X-ray density).", "Measured on Bi2O3 (P21/c): formation enthalpy -564 kJ/mol.", "Measured on Bi2O3 (P21/c): formation enthalpy -573.9 kJ/mol.", "Measured on Bi2O3 (monoclinic, P21/c): formation enthalpy -574 kJ/mol (298 K).", "Measured on Bi2O3 (P-421c): volume 16.88 Å³/atom (diffraction).", "Measured on Bi2O3 (P-421c): volume 16.91 Å³/atom (diffraction)."], "structure": {"cell": {"a": 8.197, "b": 9.986, "c": 8.653}, "sites": [["Bi", "16b", 0.0257, 0.2089, 0], ["O", "8a", 0, 0, 0.1175], ["O", "16b", 0.0354, 0.135, 0.7618]], "relaxed_in": "r²SCAN", "before_relaxation": {"source": "a calculated one from the Alexandria database", "space_group": "Fdd2", "cell": {"a": 8.181, "b": 9.885, "c": 8.611}, "sites": [["Bi", "16b", 0.022, 0.2179, 0], ["O", "8a", 0, 0, 0.1352], ["O", "16b", 0.0399, 0.1434, 0.7494]]}}, "notes_on_the_results": {"notes": ["DFT reaches this structure both by itself and after a learned potential has taken the relaxation's first steps. No distortion of lower symmetry was looked for, except any that an order of spins or orbitals brings, so the crystal may be unstable against one.", "Through its 6 O, Bi shares edges with 5 Bi, and corners with 8 Bi (Bi–O–Bi 115 to 128°).", "The crystal lies 151 meV per atom above another structure of this formula, a measured one (COD 1526458) in space group P2_1/c. That structure has a formation energy of −1.284 eV per atom and 16.7 Å³ per atom, and is listed with 20 atoms in its primitive cell. On its own mesh of k-points, that structure's gap is 2.8 eV in r²SCAN.", "No moments survive from a start with parallel spins.", "The band gap is indirect, from Γ to a point near k = (0.27, 1, 0.35). The least direct gap lies at a point near k = (0, 0.67, 0). Here k is in the reciprocal axes of the conventional cell.", "Without spin–orbit coupling, a wide gap in r²SCAN of an oxide of Bi is typically within about 10% of the measured edge of absorption."]}, "run_times": {"relaxation_and_ground_state": ["The learned potential PET-MAD, first guess at the structure, which DFT may not use (10 atoms): 8 s on 4 vCPUs (AMD EPYC).", "r²SCAN single point, 4 runs (10 atoms): from 8 s (32 k-points) to 20 s (245 k-points) on 4 vCPUs (Intel Xeon), summing to 63 s.", "r²SCAN relaxation, 2 runs (10 atoms): 9 s (32 k-points, 5 steps) and 27 s (4×4×4 k-mesh, 8 steps) on 4 vCPUs (Intel Xeon).", "r²SCAN single point with band energies, 3 runs (10 atoms, 4×4×4 k-mesh): from 16 s (bands at 15 k-points) to 37 s (bands at 88 k-points) on 4 vCPUs (Intel Xeon), summing to 73 s.", "r²SCAN+SOC single point with band energies (10 atoms, 32 k-points, bands at 13 k-points): 34 s on 4 vCPUs (Intel Xeon).", "r²SCAN+SOC single point with band energies (10 atoms, 32 k-points, with a search for the band edges over many further k-points): 11 s on 16 vCPUs (Intel Xeon).", "Together these used 17 vCPU-minutes."]}}